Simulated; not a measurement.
{"formula": "Cs2RbGaO3", "space_group": "C2/m", "property": "Bader charges", "method": {"name": "r²SCAN, with Bader's analysis of the density", "program": "our DFT code", "known_error": "In our tests on over 100 crystals, our DFT code's and VASP's mean charges of an element differed by 0.01 e in the median, and by about 0.3 e at most, in perchlorates, where our DFT code's match a calculation with all the electrons."}, "notes": ["A Bader charge is not an oxidation state: in a salt it's usually smaller, and in an alloy it also counts how the atoms share the space.", "Our own script averages the atoms' charges, and gives any maximum of the density on a bond between two like atoms of a non-metal or metalloid to those atoms.", "The remaining notes are on the crystal's structure and ground state.", "The gap in r²SCAN is typically 20 to 30% too narrow, by our tests."], "values": {"mean_charges_e": {"Cs": 0.8, "Rb": 0.83, "Ga": 1.78, "O": -1.4}, "mean_basin_volumes_Å3": {"Cs": 33.1, "Rb": 25.9, "Ga": 9.7, "O": 18.3}}, "structure": {"cell": {"a": 7.41, "b": 11.827, "c": 7.432, "beta": 105.67}, "sites": [["Cs", "4g", 0, 0.2343, 0], ["Cs", "4i", 0.1364, 0, 0.3442], ["Rb", "4h", 0, 0.2862, 0.5], ["Ga", "4i", 0.3543, 0, 0.8368], ["O", "4i", 0.3756, 0, 0.1011], ["O", "8j", 0.2449, 0.1286, 0.7142]], "relaxed_in": "r²SCAN", "starting_structure": "a calculated one, made by putting other elements into a structure from the Materials Project or the Crystallography Open Database and relaxing it with the learned potential PET-OMat"}, "ground_state": {"method": "r²SCAN", "program": "our DFT code", "energy_above_hull_meV_per_atom": 10, "magnetic_order": "none"}, "run_times": {"this_property": ["Our DFT code, r²SCAN single point with Bader charges (14 atoms, 150 k-points): 18 s on 16 vCPUs (Intel Xeon)."]}}